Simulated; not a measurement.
{"formula": "Zr2Ga", "space_group": "I4/mcm", "property": "a structure, formation energy and energy above competing phases from up to four learned potentials", "method": {"name": "a look by learned potentials, starting from the crystal as relaxed in r²SCAN", "program": "UPET 0.3.1; MACE 0.3.16; ASE 3.30", "run_in": "the learned potential PET-MAD", "as_run": ["Learned potentials relaxed the crystal again, with its symmetry kept, so the structure and all values here come from their relaxations and not from DFT's. They give no moments and no gap. This is PET-MAD's structure."], "in_general": "Up to four learned potentials, and not DFT, relax the crystal, its elements and its likeliest competing phases: PET-MAD 1.6 and PET-OMATPES, which learned r²SCAN, and PET-OMat and MACE-MPA-0, which learned PBE. The first that suits it gives the values. None has dispersion or tells magnetic orders apart. For nine in ten dense, nonmagnetic crystals, volume was within 1% of r²SCAN's, and energy above competing phases within 25 meV per atom. ASE relaxes each structure, and our own scripts compare their energies. A gas is taken as a solid, with a fixed correction to r²SCAN's gas in the potentials that learned that functional."}, "notes": ["potential | learned from | space group | volume (Å³ per atom) | formation energy (eV per atom) | height above the lowest mixture (meV per atom) | height above the formula's lowest other listed structure (meV per atom)", "Fixed settings of the potentials' relaxations of a crystal and its competing phases, unless a run says otherwise: BFGS moves the atoms and the cell together, in steps of up to 0.15 Å, until the forces are under 0.003 eV/Å or ten energies in a row lie within 0.04 meV per atom. It stops after 300 steps, or fewer in a cell of over 20 atoms, and has then settled only if its energy moved by under 2 meV per atom in the last fifth of those steps."], "structure": {"cell": {"a": 6.7, "c": 5.441}, "sites": [["Zr", "8h", 0.154, 0.654, 0], ["Ga", "4a", 0, 0, 0.25]], "relaxed_in": "r²SCAN", "starting_structure": "a measured one from the Crystallography Open Database"}, "values": {"volume_in_a_learned_potential_at_its_own_relaxed_structure_in_Å³_per_atom": 20.57, "formation_energy_in_a_learned_potential_at_its_own_relaxed_structures_in_eV_per_atom": -0.563, "energy_above_competing_phases_in_a_learned_potential_at_its_own_relaxed_structures_in_meV_per_atom": -29}, "notes_on_the_results": {"notes": ["Learned potentials relaxed the crystal again, with its symmetry kept, so the structure and all values here come from their relaxations and not from DFT's. They give no moments and no gap. This is PET-MAD's structure.", "Relaxed Zr₂Ga: space group I4/mcm, 6 atoms in the primitive cell, 20.57 Å³ per atom, 6.78 g/cm³", "{\"group\": \"I4/mcm\", \"cell\": {\"a\": 6.831, \"c\": 5.292}, \"sites\": [[\"Zr\", \"8h\", 0.1535, 0.6535, 0], [\"Ga\", \"4a\", 0, 0, 0.25]]}", "Neighbours: Zr has 4 Ga at 2.91 Å and 11 Zr at 2.97 to 3.66 Å. Ga has 2 Ga at 2.65 Å and 8 Zr at 2.91 Å.", "PET-MAD | r²SCAN | I4/mcm | 20.57 | −0.563 | −29 | −63", "PET-OMATPES | r²SCAN | I4/mcm | 20.33 | −0.530 | −6 | −36", "PET-OMat | PBE | I4/mcm | 20.39 | −0.461 | −5 | −19", "MACE-MPA-0 | PBE | I4/mcm | 20.34 | −0.473 | −2 | −29", "Each potential's energies are on its own scale. It relaxed the elements too, and the listed phases that were likeliest to compete: 4 compounds of other formulas and one other structure of this formula. In PET-MAD the energy above these competing phases is −29 meV per atom, which is the height above the mixture.", "In PET-MAD and PET-OMATPES, the lowest mixture is 89% Zr₅Ga₃ (from the Materials Project, space group P6_3/mcm) and 11% elemental Zr (space group P6_3/mmc), by atoms. In PET-OMat, it is 83% Zr₃Ga₂ (from the Materials Project, space group P4/mbm) and 17% elemental Zr (space group P6_3/mmc), by atoms. In MACE-MPA-0, it is 89% Zr₅Ga₃ (structure by analogy, space group I4/mcm) and 11% elemental Zr (space group P6_3/mmc), by atoms. In each potential, the formula's lowest other listed structure is Zr₂Ga (structure by analogy, space group P6_3/mmc).", "Relaxing the crystal took 8 steps in PET-MAD, 10 steps in PET-OMATPES (from PET-MAD's result), 9 steps in PET-OMat and 9 steps in MACE-MPA-0."]}, "run_times": {"this_calculation": ["The learned potentials MACE-MPA-0, PET-MAD, PET-OMat and PET-OMATPES, relaxation in each, 10 runs: from 16 s (6 atoms) to 29 s (16 atoms) on 4 vCPUs, summing to 4.0 min."]}}